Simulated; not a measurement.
{"material": "Ba(110) on Zr-ended ZrB₂(0001) (aluminium diboride structure)", "family": "metal films on borides", "design": {"metal": "Ba(110)", "substrate": "ZrB2(0001):Zr"}, "interface": "Ba(110) on Zr-ended ZrB₂(0001) (aluminium diboride structure)", "metal_structure": "bcc", "model": "A clean film on a clean face, at 0 K. It is strained to a common cell with at least six of its atoms to a layer, and never to a smaller one or a multiple of that, even where the two lattices match, so it usually meets the face at many different sites. The work of adhesion is the work to part them, or twice the metal's surface energy if that is less. The contact angle follows from it by the Young–Dupré equation.", "method": "r²SCAN+rVV10 with PAW at 450 eV, in the DFT code. The learned potential PET-MAD searched for the face's reconstruction and the film's placing, and DFT relaxed the lowest that it found, with the ceramic's lower half held and the film's outer layers rigid. There is no dipole correction. Each material's crystal and surface energy, and an insulator's band edges, were calculated once beforehand, and aren't among this design's timed runs.", "check_against_measurements": {"summary": "The work of adhesion was compared with published wetting, mostly read at second hand (Samsonov 1973, Passerone 2006 and 2007, and others). Nearly all is of liquid drops, whose works were divided by 0.78, the median ratio of the liquids' measured tensions to the calculated surface energies. On 18 pairs, changes were 1.21 J/m² off, against 1.36 for predicting none. All 18 were calculated to wet fully, though 13 were measured at over 90°, perhaps on oxidised faces. Each value is then twice the metal's surface energy, whatever the substrate. With one disputed pair, Cu on TiB₂, the method is no better than predicting no change. The height is unchecked. Those pairs are all on TiB₂, ZrB₂ and HfB₂, so the other borides are unchecked, as are films of Sb, Bi and compounds.", "properties": {"work of adhesion": {"bar": "missed, with an error in a change of 1.21 J/m² where at most 0.45 was allowed, and 55% of signs right where 80% were needed", "least_change_taken_as_resolved": "1.3 J/m²"}}}, "work_of_adhesion_J_per_m2": 0.8, "work_to_part_J_per_m2": 1.74, "work_to_part_before_sides_relax_J_per_m2": 1.77, "work_to_part_by_PET_MAD_J_per_m2": 1.61, "contact_angle_degrees": 0, "metal_surface_energy_J_per_m2": 0.4, "ceramic_surface_energy_mean_of_both_faces_J_per_m2": 4.35, "first_layer_above_highest_ceramic_atom_angstrom": 3.23, "first_layer_to_nearest_ceramic_atom": {"Ba–B": {"least_angstrom": 4.96, "mean_angstrom": 5.05}, "Ba–Zr": {"least_angstrom": 3.32, "mean_angstrom": 3.5}}, "area_angstrom2": 104.0, "film_principal_strains": [0.0082, -0.0307], "angle_as_laid_between_film_shortest_in_plane_bond_and_face_shortest_repeat_degrees": 0.0, "k_mesh": [3, 2, 1], "structure_relaxed_by_PET_MAD": {"cell_angstrom": [[-7.91, 2.74, 0.0], [-6.328, -10.96, 0.0], [0.0, 0.0, 33.937]], "elements": ["B", "B", "B", "B", "B", "B", "B", "B", "B", "B", "B", "B", "B", "B", "B", "B", "B", "B", "B", "B", "B", "B", "B", "B", "Zr", "Zr", "Zr", "Zr", "Zr", "Zr", "Zr", "Zr", "Zr", "Zr", "Zr", "Zr", "B", "B", "B", "B", "B", "B", "B", "B", "B", "B", "B", "B", "B", "B", "B", "B", "B", "B", "B", "B", "B", "B", "B", "B", "Zr", "Zr", "Zr", "Zr", "Zr", "Zr", "Zr", "Zr", "Zr", "Zr", "Zr", "Zr", "B", "B", "B", "B", "B", "B", "B", "B", "B", "B", "B", "B", "B", "B", "B", "B", "B", "B", "B", "B", "B", "B", "B", "B", "Zr", "Zr", "Zr", "Zr", "Zr", "Zr", "Zr", "Zr", "Zr", "Zr", "Zr", "Zr", "Ba", "Ba", "Ba", "Ba", "Ba", "Ba", "Ba", "Ba", "Ba", "Ba", "Ba", "Ba", "Ba", "Ba", "Ba", "Ba", "Ba", "Ba", "Ba", "Ba", "Ba", "Ba", "Ba", "Ba"], "positions_angstrom": [[-11.072, -6.394, 5.5], [-7.909, -6.394, 5.5], [-9.491, -3.653, 5.5], [-4.745, -6.394, 5.5], [-6.327, -3.653, 5.5], [-7.909, -0.913, 5.5], [-3.163, -3.653, 5.5], [-4.745, -0.913, 5.5], [-6.327, 1.827, 5.5], [-1.581, -0.913, 5.5], [-9.491, -9.134, 5.5], [-6.327, -9.134, 5.5], [-9.492, -7.306, 5.5], [-6.328, -7.306, 5.5], [-7.91, -4.566, 5.5], [-11.074, -4.566, 5.5], [-4.747, -4.566, 5.5], [-6.328, -1.826, 5.5], [-9.492, -1.826, 5.5], [-3.165, -1.826, 5.5], [-4.747, 0.914, 5.5], [-7.91, 0.914, 5.5], [-7.91, -10.046, 5.5], [-12.656, -7.306, 5.5], [-11.074, -8.22, 7.142], [-7.91, -8.22, 7.142], [-9.492, -5.48, 7.142], [-4.746, -8.22, 7.142], [-6.328, -5.48, 7.142], [-7.91, -2.74, 7.142], [-3.164, -5.48, 7.142], [-4.746, -2.74, 7.142], [-6.328, 0.0, 7.142], [-1.582, -2.74, 7.142], [-3.164, 0.0, 7.142], [-6.328, -10.96, 7.142], [-11.074, -6.394, 8.954], [-7.91, -6.394, 8.954], [-9.492, -3.653, 8.954], [-4.746, -6.394, 8.954], [-6.328, -3.653, 8.954], [-7.91, -0.913, 8.954], [-3.164, -3.653, 8.954], [-4.746, -0.913, 8.954], [-6.328, 1.827, 8.954], [-1.582, -0.913, 8.954], [-9.492, -9.134, 8.954], [-6.328, -9.134, 8.954], [-9.492, -7.307, 8.954], [-6.328, -7.307, 8.954], [-7.91, -4.567, 8.954], [-11.074, -4.567, 8.954], [-4.746, -4.567, 8.954], [-6.328, -1.827, 8.954], [-9.492, -1.827, 8.954], [-3.164, -1.827, 8.954], [-4.746, 0.913, 8.954], [-7.91, 0.913, 8.954], [-7.91, -10.047, 8.954], [-12.656, -7.307, 8.954], [-11.078, -8.22, 10.73], [-7.913, -8.22, 10.751], [-9.496, -5.476, 10.734], [-4.742, -8.221, 10.733], [-6.325, -5.477, 10.75], [-7.911, -2.734, 10.735], [-3.16, -5.478, 10.73], [-4.742, -2.736, 10.735], [-6.328, 0.002, 10.735], [-1.581, -2.739, 10.735], [-3.167, -0.0, 10.736], [0.001, -0.002, 10.737], [-11.075, -6.39, 12.518], [-7.918, -6.387, 12.488], [-9.494, -3.649, 12.514], [-4.735, -6.395, 12.503], [-6.324, -3.645, 12.493], [-7.909, -0.91, 12.521], [-3.157, -3.653, 12.521], [-4.747, -0.91, 12.514], [-6.326, 1.824, 12.522], [-1.581, -0.916, 12.514], [-9.504, -9.133, 12.5], [-6.322, -9.136, 12.498], [-9.502, -7.3, 12.503], [-6.318, -7.308, 12.489], [-7.915, -4.559, 12.496], [-11.071, -4.566, 12.518], [-4.732, -4.564, 12.5], [-6.327, -1.82, 12.513], [-9.492, -1.821, 12.52], [-3.16, -1.826, 12.514], [-4.752, 0.916, 12.521], [-7.908, 0.913, 12.522], [-7.912, -10.05, 12.494], [-12.653, -7.307, 12.515], [-11.068, -8.205, 14.284], [-7.908, -8.206, 14.158], [-9.475, -5.478, 14.263], [-4.756, -8.218, 14.266], [-6.325, -5.487, 14.156], [-7.9, -2.752, 14.239], [-3.163, -5.492, 14.285], [-4.743, -2.75, 14.238], [-6.322, -0.01, 14.282], [-1.58, -2.73, 14.28], [-3.16, 0.01, 14.238], [-0.002, 0.013, 14.241], [-8.088, -8.718, 17.597], [-6.064, -5.019, 17.588], [-3.93, -1.378, 17.708], [-11.037, -5.508, 17.726], [-8.925, -1.841, 17.688], [-13.167, -9.162, 17.699], [-10.637, -8.929, 21.34], [-8.519, -5.28, 21.327], [-6.428, -1.627, 21.331], [-5.635, -8.474, 21.353], [-3.527, -4.817, 21.338], [-1.414, -1.163, 21.34], [-8.127, -8.749, 24.895], [-6.017, -5.096, 24.895], [-3.908, -1.442, 24.895], [-11.027, -5.552, 24.895], [-8.918, -1.899, 24.895], [-13.136, -9.206, 24.895], [-10.631, -8.977, 28.437], [-8.522, -5.324, 28.437], [-6.413, -1.671, 28.437], [-5.622, -8.521, 28.437], [-3.513, -4.867, 28.437], [-1.403, -1.214, 28.437]]}, "structure_relaxed_by_DFT": {"cell_angstrom": [[-7.91, 2.74, 0.0], [-6.328, -10.96, 0.0], [0.0, 0.0, 33.937]], "elements": ["B", "B", "B", "B", "B", "B", "B", "B", "B", "B", "B", "B", "B", "B", "B", "B", "B", "B", "B", "B", "B", "B", "B", "B", "Zr", "Zr", "Zr", "Zr", "Zr", "Zr", "Zr", "Zr", "Zr", "Zr", "Zr", "Zr", "B", "B", "B", "B", "B", "B", "B", "B", "B", "B", "B", "B", "B", "B", "B", "B", "B", "B", "B", "B", "B", "B", "B", "B", "Zr", "Zr", "Zr", "Zr", "Zr", "Zr", "Zr", "Zr", "Zr", "Zr", "Zr", "Zr", "B", "B", "B", "B", "B", "B", "B", "B", "B", "B", "B", "B", "B", "B", "B", "B", "B", "B", "B", "B", "B", "B", "B", "B", "Zr", "Zr", "Zr", "Zr", "Zr", "Zr", "Zr", "Zr", "Zr", "Zr", "Zr", "Zr", "Ba", "Ba", "Ba", "Ba", "Ba", "Ba", "Ba", "Ba", "Ba", "Ba", "Ba", "Ba", "Ba", "Ba", "Ba", "Ba", "Ba", "Ba", "Ba", "Ba", "Ba", "Ba", "Ba", "Ba"], "positions_angstrom": [[-11.072, -6.394, 5.5], [-7.909, -6.394, 5.5], [-9.491, -3.653, 5.5], [-4.745, -6.394, 5.5], [-6.327, -3.653, 5.5], [-7.909, -0.913, 5.5], [-3.163, -3.653, 5.5], [-4.745, -0.913, 5.5], [-6.327, 1.827, 5.5], [-1.581, -0.913, 5.5], [-9.491, -9.134, 5.5], [-6.327, -9.134, 5.5], [-9.492, -7.306, 5.5], [-6.328, -7.306, 5.5], [-7.91, -4.566, 5.5], [-11.074, -4.566, 5.5], [-4.747, -4.566, 5.5], [-6.328, -1.826, 5.5], [-9.492, -1.826, 5.5], [-3.165, -1.826, 5.5], [-4.747, 0.914, 5.5], [-7.91, 0.914, 5.5], [-7.91, -10.046, 5.5], [-12.656, -7.306, 5.5], [-11.074, -8.22, 7.142], [-7.91, -8.22, 7.142], [-9.492, -5.48, 7.142], [-4.746, -8.22, 7.142], [-6.328, -5.48, 7.142], [-7.91, -2.74, 7.142], [-3.164, -5.48, 7.142], [-4.746, -2.74, 7.142], [-6.328, 0.0, 7.142], [-1.582, -2.74, 7.142], [-3.164, 0.0, 7.142], [-6.328, -10.96, 7.142], [-11.074, -6.394, 8.954], [-7.91, -6.394, 8.954], [-9.492, -3.653, 8.954], [-4.746, -6.394, 8.954], [-6.328, -3.653, 8.954], [-7.91, -0.913, 8.954], [-3.164, -3.653, 8.954], [-4.746, -0.913, 8.954], [-6.328, 1.827, 8.954], [-1.582, -0.913, 8.954], [-9.492, -9.134, 8.954], [-6.328, -9.134, 8.954], [-9.492, -7.307, 8.954], [-6.328, -7.307, 8.954], [-7.91, -4.567, 8.954], [-11.074, -4.567, 8.954], [-4.746, -4.567, 8.954], [-6.328, -1.827, 8.954], [-9.492, -1.827, 8.954], [-3.164, -1.827, 8.954], [-4.746, 0.913, 8.954], [-7.91, 0.913, 8.954], [-7.91, -10.047, 8.954], [-12.656, -7.307, 8.954], [-11.074, -8.221, 10.739], [-7.91, -8.221, 10.732], [-9.493, -5.479, 10.736], [-4.744, -8.221, 10.737], [-6.327, -5.48, 10.732], [-7.91, -2.739, 10.737], [-3.163, -5.48, 10.739], [-4.745, -2.74, 10.738], [-6.327, -0.0, 10.738], [-1.582, -2.74, 10.738], [-3.164, -0.0, 10.738], [0.001, -0.001, 10.737], [-11.075, -6.393, 12.519], [-7.913, -6.393, 12.498], [-9.496, -3.653, 12.516], [-4.739, -6.395, 12.511], [-6.327, -3.653, 12.504], [-7.912, -0.914, 12.514], [-3.161, -3.655, 12.518], [-4.745, -0.914, 12.512], [-6.327, 1.826, 12.516], [-1.582, -0.916, 12.512], [-9.494, -9.134, 12.508], [-6.324, -9.137, 12.507], [-9.498, -7.305, 12.51], [-6.324, -7.308, 12.5], [-7.913, -4.564, 12.505], [-11.073, -4.568, 12.52], [-4.742, -4.566, 12.509], [-6.328, -1.824, 12.511], [-9.493, -1.826, 12.516], [-3.164, -1.826, 12.512], [-4.748, 0.915, 12.516], [-7.907, 0.914, 12.515], [-7.909, -10.048, 12.505], [-12.651, -7.307, 12.517], [-11.07, -8.224, 14.23], [-7.908, -8.207, 14.17], [-9.48, -5.477, 14.214], [-4.757, -8.224, 14.218], [-6.33, -5.492, 14.169], [-7.903, -2.748, 14.2], [-3.168, -5.477, 14.232], [-4.747, -2.751, 14.208], [-6.328, -0.014, 14.214], [-1.581, -2.727, 14.216], [-3.163, 0.012, 14.207], [-0.005, 0.007, 14.204], [-8.081, -8.71, 17.458], [-6.068, -5.027, 17.45], [-3.921, -1.384, 17.485], [-11.037, -5.513, 17.462], [-8.965, -1.837, 17.458], [-13.124, -9.18, 17.455], [-10.635, -8.94, 21.205], [-8.526, -5.287, 21.235], [-6.424, -1.636, 21.206], [-5.627, -8.504, 21.235], [-3.52, -4.851, 21.207], [-1.403, -1.194, 21.208], [-8.132, -8.728, 24.806], [-6.023, -5.075, 24.806], [-3.914, -1.422, 24.806], [-11.032, -5.532, 24.806], [-8.923, -1.878, 24.806], [-13.142, -9.185, 24.806], [-10.637, -8.957, 28.348], [-8.528, -5.303, 28.348], [-6.418, -1.65, 28.348], [-5.628, -8.5, 28.348], [-3.518, -4.847, 28.348], [-1.409, -1.193, 28.348]]}, "work_of_adhesion_is_capped": "The calculated work to part is larger than the metal's own work of cohesion, so the work of adhesion is the latter. The work to part is the interface's, and a margin of under about 0.1 J/m² doesn't settle which would break first.", "run_times": ["search of a film's placings with PET-MAD (132 atoms): 94 s on 16 vCPUs (Intel Xeon).", "r²SCAN+rVV10 relaxation of a slab, 5 runs (24 to 132 atoms): 21 to 772 s each on 16 vCPUs (AMD EPYC, Intel Xeon)."]}